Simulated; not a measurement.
{"material": "amorphous HfMgO₃ on monolayer WSe₂", "family": "amorphous insulators on monolayer channels", "design": {"channel": "WSe2", "host": "Hf", "guest": "Mg", "share": 0.5, "nitrogen": 0}, "what": "one cell of amorphous HfMgO₃", "formula": "Hf22Mg22O66", "method": "Quenched from the melt with the learned potential PET-MAD, which also gave the vibrations, and relaxed with its cell in r²SCAN (our DFT code). The gap with vibrations is from one snapshot, so its difference from the gap at rest is noisy. A gap is at Γ. It passes over one filled level for every 20 anions, and up to as many empty ones that are spread over fewer than ten atoms. The optical permittivity is from r²SCAN in VASP.", "check_against_measurements": {"summary": "This method failed its check, against 20 barriers for holes by photoemission on MoS₂ and WS₂ of one or more layers. A change of insulator was 1.31 eV off (root mean square), where 0.5 was allowed and predicting no change gives 1.28. The values were 1.0 eV off, and the worst, one each of TiO₂ and ZnO, 2.5 eV. Three changes of channel on silica were 0.95 eV off, against 0.57. Six conduction edges by internal photoemission were from 0.4 eV too low to 1.4 eV too high. These figures are from before hydrogen was tethered to the anions in the melt. The channel's gap, which the barrier for electrons subtracts, is unchecked, as are the density, the permittivity and the bonds.", "properties": {}}, "caveats": ["By our own rule, a cell is partly crystallised if its cations' strongest Bragg peak is over half a perfect crystal's. Glassy ones have 0.15 to 0.4 of it, and some lie between.", "The hybrid's gaps of these glasses can miss those of real films by about 2 eV either way. Silica's is 9.9 eV against a measured 8.9 (Afanas'ev and Stesmans, 2000)."], "quench_ps": 13.8, "partly_crystallised": false, "density_g_cm3": 6.685, "optical_permittivity_zz": 3.575, "gap_ev": {"r2scan": 4.525, "hse06": 5.537, "dielectric_dependent_pbe0": 6.562, "dielectric_dependent_pbe0_with_vibrations": 6.105}, "cations": {"Hf": {"anions_around": 6.227, "median_bond_angstrom": 2.103}, "Mg": {"anions_around": 4.682, "median_bond_angstrom": 2.029}}, "largest_force_left_ev_angstrom": 0.035, "structure_from_learned_potential": {"lattice_angstrom": [[11.116, 0.0, 0.0], [0.0, 11.116, 0.0], [0.0, 0.0, 11.116]], "sites_fractional": [["O", 0.9554, 0.6067, 0.4883], ["Hf", 0.0763, 0.9911, 0.2332], ["O", 0.5994, 0.2269, 0.8146], ["O", 0.8006, 0.7986, 0.139], ["Hf", 0.4609, 0.2172, 0.6921], ["O", 0.0993, 0.635, 0.0749], ["Hf", 0.932, 0.7263, 0.0325], ["O", 0.4558, 0.1633, 0.5227], ["O", 0.3605, 0.3732, 0.0022], ["Mg", 0.7673, 0.146, 0.1148], ["O", 0.1054, 0.77, 0.6058], ["Mg", 0.812, 0.9128, 0.2811], ["O", 0.3027, 0.2742, 0.2062], ["Mg", 0.6874, 0.8529, 0.0135], ["O", 0.4239, 0.0548, 0.3155], ["O", 0.1147, 0.1957, 0.9593], ["O", 0.9763, 0.8866, 0.3374], ["Mg", 0.7199, 0.6568, 0.2539], ["Hf", 0.7266, 0.4287, 0.0531], ["O", 0.9094, 0.1137, 0.8608], ["O", 0.3292, 0.5455, 0.2152], ["Hf", 0.114, 0.1015, 0.5058], ["Hf", 0.9061, 0.1319, 0.6778], ["O", 0.3265, 0.3498, 0.6926], ["Mg", 0.3768, 0.2296, 0.3666], ["O", 0.5567, 0.7442, 0.0124], ["O", 0.2187, 0.2391, 0.4459], ["O", 0.0779, 0.7104, 0.8621], ["Hf", 0.3537, 0.6238, 0.3804], ["Mg", 0.1874, 0.3491, 0.5749], ["O", 0.5691, 0.9563, 0.4824], ["O", 0.0146, 0.9848, 0.638], ["Mg", 0.1122, 0.5499, 0.796], ["O", 0.5583, 0.3762, 0.6437], ["O", 0.5296, 0.3078, 0.3343], ["Mg", 0.9429, 0.457, 0.2328], ["O", 0.9057, 0.8821, 0.9096], ["Mg", 0.5664, 0.7817, 0.4414], ["O", 0.1813, 0.6801, 0.3886], ["Hf", 0.7944, 0.6898, 0.5192], ["O", 0.4996, 0.6109, 0.7736], ["Hf", 0.1312, 0.6026, 0.5464], ["Mg", 0.7706, 0.9917, 0.8512], ["O", 0.271, 0.4898, 0.4866], ["O", 0.4872, 0.5586, 0.4902], ["O", 0.8594, 0.748, 0.6884], ["O", 0.8281, 0.5563, 0.1491], ["Mg", 0.6241, 0.9276, 0.6525], ["Hf", 0.3024, 0.9957, 0.776], ["O", 0.9345, 0.0568, 0.1279], ["O", 0.2511, 0.5921, 0.6937], ["O", 0.2572, 0.013, 0.6037], ["O", 0.7463, 0.0884, 0.2916], ["Hf", 0.4085, 0.5137, 0.6453], ["Mg", 0.1806, 0.2785, 0.8071], ["O", 0.7577, 0.0368, 0.6835], ["O", 0.8507, 0.3069, 0.172], ["O", 0.6288, 0.2767, 0.0789], ["O", 0.7405, 0.7854, 0.3799], ["O", 0.0497, 0.1508, 0.3118], ["O", 0.9321, 0.1402, 0.4962], ["O", 0.3278, 0.6208, 0.9809], ["Mg", 0.995, 0.3271, 0.9978], ["Hf", 0.8833, 0.4327, 0.5306], ["O", 0.3273, 0.8117, 0.1304], ["O", 0.5274, 0.6905, 0.2871], ["Hf", 0.2093, 0.7791, 0.9849], ["Mg", 0.5701, 0.1484, 0.9699], ["Hf", 0.7129, 0.365, 0.7698], ["O", 0.2059, 0.047, 0.1152], ["O", 0.1382, 0.9415, 0.8564], ["O", 0.9857, 0.3763, 0.3851], ["O", 0.0674, 0.8643, 0.0775], ["O", 0.8518, 0.3071, 0.67], ["O", 0.0856, 0.3935, 0.1504], ["Hf", 0.0234, 0.0299, 0.971], ["Mg", 0.3676, 0.9801, 0.1671], ["Hf", 0.7082, 0.6621, 0.7796], ["Mg", 0.1433, 0.3009, 0.2933], ["O", 0.8222, 0.6522, 0.9167], ["O", 0.1288, 0.4249, 0.9104], ["O", 0.6923, 0.0286, 0.0035], ["Mg", 0.5906, 0.1233, 0.3844], ["O", 0.6492, 0.4891, 0.8863], ["O", 0.3218, 0.1657, 0.8334], ["O", 0.769, 0.5258, 0.6645], ["O", 0.3862, 0.7952, 0.4539], ["O", 0.4726, 0.0155, 0.717], ["Hf", 0.2147, 0.4914, 0.0677], ["Hf", 0.2882, 0.1988, 0.0409], ["Hf", 0.0065, 0.8361, 0.7426], ["Mg", 0.1056, 0.8292, 0.4387], ["O", 0.7439, 0.5415, 0.4238], ["O", 0.5561, 0.5099, 0.102], ["O", 0.6536, 0.8381, 0.8233], ["O", 0.0533, 0.4592, 0.6354], ["O", 0.4269, 0.0914, 0.0442], ["O", 0.6423, 0.7435, 0.6046], ["Hf", 0.8699, 0.2168, 0.3429], ["Hf", 0.3885, 0.9763, 0.4741], ["O", 0.1958, 0.9733, 0.3866], ["O", 0.1013, 0.2101, 0.6607], ["Hf", 0.4497, 0.6714, 0.1275], ["Mg", 0.4813, 0.3559, 0.1695], ["Mg", 0.6089, 0.4165, 0.4517], ["Mg", 0.4869, 0.7702, 0.8537], ["O", 0.3381, 0.8449, 0.8677], ["Mg", 0.4739, 0.502, 0.9299], ["O", 0.7623, 0.3109, 0.4488], ["O", 0.8328, 0.3589, 0.9228]]}, "structure_after_r2scan": {"lattice_angstrom": [[11.048, -0.258, -0.087], [-0.258, 11.079, -0.166], [-0.087, -0.166, 11.206]], "sites_fractional": [["O", 0.9629, 0.6158, 0.4917], ["Hf", 0.069, 0.9865, 0.2369], ["O", 0.6047, 0.2148, 0.808], ["O", 0.8058, 0.7999, 0.1252], ["Hf", 0.4626, 0.2185, 0.6921], ["O", 0.1051, 0.6293, 0.0666], ["Hf", 0.9292, 0.705, 0.0334], ["O", 0.4575, 0.1644, 0.5246], ["O", 0.3536, 0.3669, 0.0046], ["Mg", 0.7599, 0.1435, 0.1238], ["O", 0.1181, 0.7803, 0.6113], ["Mg", 0.8062, 0.9118, 0.2699], ["O", 0.305, 0.2699, 0.2155], ["Mg", 0.7058, 0.8492, 0.9904], ["O", 0.4203, 0.0467, 0.3241], ["O", 0.13, 0.1895, 0.9598], ["O", 0.9661, 0.8776, 0.3408], ["Mg", 0.7065, 0.6632, 0.2066], ["Hf", 0.7187, 0.4201, 0.0623], ["O", 0.9179, 0.1424, 0.8741], ["O", 0.3307, 0.5382, 0.211], ["Hf", 0.1147, 0.1008, 0.5096], ["Hf", 0.915, 0.1448, 0.6846], ["O", 0.3331, 0.3568, 0.7045], ["Mg", 0.3759, 0.221, 0.3713], ["O", 0.561, 0.7512, 0.0208], ["O", 0.2192, 0.2422, 0.4531], ["O", 0.0628, 0.7046, 0.8597], ["Hf", 0.3549, 0.6249, 0.3787], ["Mg", 0.1861, 0.3542, 0.5836], ["O", 0.5775, 0.9621, 0.4783], ["O", 0.015, 0.9919, 0.646], ["Mg", 0.1154, 0.5469, 0.7958], ["O", 0.5572, 0.3789, 0.6461], ["O", 0.5311, 0.3023, 0.3393], ["Mg", 0.9461, 0.452, 0.2314], ["O", 0.9017, 0.9054, 0.8872], ["Mg", 0.5679, 0.789, 0.433], ["O", 0.1823, 0.6764, 0.3891], ["Hf", 0.8038, 0.6999, 0.4909], ["O", 0.5153, 0.6128, 0.7677], ["Hf", 0.1403, 0.6104, 0.5528], ["Mg", 0.768, 0.0184, 0.8507], ["O", 0.2716, 0.4922, 0.4924], ["O", 0.4914, 0.5548, 0.4809], ["O", 0.8627, 0.7539, 0.6694], ["O", 0.8486, 0.5629, 0.1384], ["Mg", 0.6288, 0.932, 0.6464], ["Hf", 0.3052, 0.9867, 0.7725], ["O", 0.9318, 0.05, 0.1279], ["O", 0.2611, 0.5942, 0.699], ["O", 0.2533, 0.0184, 0.6057], ["O", 0.7451, 0.0842, 0.2929], ["Hf", 0.4153, 0.5164, 0.6378], ["Mg", 0.2028, 0.2758, 0.8148], ["O", 0.7634, 0.0467, 0.6841], ["O", 0.8358, 0.308, 0.186], ["O", 0.6154, 0.2717, 0.0854], ["O", 0.7292, 0.7733, 0.351], ["O", 0.0454, 0.1468, 0.3162], ["O", 0.9354, 0.1463, 0.5042], ["O", 0.3312, 0.611, 0.9734], ["Mg", 0.9894, 0.3063, 0.9603], ["Hf", 0.8818, 0.4387, 0.5407], ["O", 0.3203, 0.8082, 0.1223], ["O", 0.497, 0.7139, 0.2854], ["Hf", 0.2031, 0.7791, 0.9786], ["Mg", 0.5636, 0.1437, 0.9672], ["Hf", 0.7124, 0.3711, 0.7787], ["O", 0.2004, 0.0403, 0.1237], ["O", 0.1434, 0.9383, 0.8648], ["O", 0.984, 0.3801, 0.3894], ["O", 0.057, 0.8555, 0.0721], ["O", 0.8546, 0.3136, 0.6797], ["O", 0.0868, 0.3855, 0.1531], ["Hf", 0.022, 0.0275, 0.9736], ["Mg", 0.366, 0.9747, 0.1721], ["Hf", 0.7107, 0.6808, 0.7536], ["Mg", 0.1442, 0.3008, 0.2995], ["O", 0.8014, 0.6741, 0.9095], ["O", 0.1261, 0.4183, 0.9034], ["O", 0.6895, 0.0307, 0.0015], ["Mg", 0.5921, 0.1238, 0.3865], ["O", 0.6212, 0.4564, 0.909], ["O", 0.3379, 0.1578, 0.8294], ["O", 0.7677, 0.5215, 0.6801], ["O", 0.3877, 0.7914, 0.476], ["O", 0.4671, 0.0, 0.6939], ["Hf", 0.2086, 0.4837, 0.0653], ["Hf", 0.2912, 0.1913, 0.053], ["Hf", 0.0069, 0.8418, 0.7412], ["Mg", 0.1011, 0.8224, 0.4371], ["O", 0.7503, 0.5349, 0.4415], ["O", 0.5849, 0.5262, 0.1427], ["O", 0.6477, 0.8472, 0.8122], ["O", 0.0541, 0.4676, 0.6361], ["O", 0.4222, 0.0802, 0.0452], ["O", 0.6544, 0.7484, 0.5841], ["Hf", 0.8694, 0.2189, 0.3528], ["Hf", 0.3928, 0.9745, 0.4872], ["O", 0.1888, 0.9709, 0.3898], ["O", 0.1071, 0.217, 0.6696], ["Hf", 0.4418, 0.674, 0.1214], ["Mg", 0.481, 0.3666, 0.1862], ["Mg", 0.6105, 0.4127, 0.4574], ["Mg", 0.4888, 0.7668, 0.8595], ["O", 0.3381, 0.837, 0.8635], ["Mg", 0.4511, 0.4887, 0.9088], ["O", 0.7605, 0.3052, 0.4602], ["O", 0.8301, 0.3722, 0.928]]}, "run_times": ["r²SCAN and HSE06 on the channel in our DFT code, 2 runs (3 to 12 atoms): 24 to 45 s each on 16 vCPUs (AMD EPYC, Intel Xeon).", "melt, quench and vibrations of the glass with PET-MAD, 6 runs (110 atoms): 1,648 to 2,528 s each on 4 vCPUs (AMD EPYC).", "r²SCAN relaxation of the glass in our DFT code, 6 runs (110 atoms): 123 to 495 s each on 16 vCPUs (AMD EPYC, Intel Xeon).", "levels of the glass in our DFT code, once with HSE06 and twice with dielectric-dependent PBE0, 6 runs (110 atoms): 381 to 506 s each on 16 vCPUs (AMD EPYC).", "melt and quench of the film with PET-MAD, 16 runs (142 atoms): 811 to 3,202 s each on 4 vCPUs (AMD EPYC, Intel Xeon).", "relaxation of the sheet on the film with PET-MAD and D3, 16 runs (178 atoms): 383 to 1,352 s each on 4 vCPUs (AMD EPYC).", "r²SCAN+rVV10 relaxation of the stack in our DFT code, 16 runs (178 atoms): 99 to 812 s each on 16 vCPUs (AMD EPYC, Intel Xeon)."]}